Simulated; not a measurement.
{"step": "CH3* → CH2* + H*", "face": "Mo(110)", "about": "Part of a network of reactions for the thermal atomic layer deposition of Mo on itself. The slab was cut from the crystal at rev-vdW-DF2's lattice (a = 3.149 Å), and is 6.7 Å thick, with its lowest 50% of atoms held. In rev-vdW-DF2's tests of this slab with Cl, CO and an adatom, a finer k-mesh than the energies' moved an energy of adsorption by up to 0.03 eV (1.5%), a wider cell (where the site was the same) by 0.02 eV (0.8%), and more held layers by 0.02 eV (0.9%), where the percentages are of those energies' mean size. ", "method": "Plane-wave PAW DFT in our DFT code. rev-vdW-DF2 made the structures and vibrations, from starts that learned potentials proposed, and r²SCAN+rVV10, optB88-vdW and RPBE are single points on those structures. optB88-vdW is close kin to rev-vdW-DF2, so their agreement shows little, and RPBE has no dispersion, so it binds large fragments too weakly. A star marks what is adsorbed. Each fragment is alone in its cell on a clean face, where a film that grows is crowded and rough. Energies are electronic, with no zero-point energy unless they say so. The slab is Mo64, with its lowest 32 atoms held, in a cell of 1.12 nm² by 22.5 Å, with a dipole correction. Its k-mesh is 2×2 shifted for structures and 3×3 for energies, which are extrapolated from a Gaussian smearing of 0.2 eV. Each energy had a search for lower electronic states. rev-vdW-DF2's also tested for a magnet, and the other methods have spin only where it found one. Wavenumbers are with the slab held still, so by the reduced mass the stretch of a bond to one of its atoms is too low, by up to about half where that atom is much the lighter. Reactants and products are each at their lowest found, and apart, from runs that aren't among those timed here. Atoms count as bonded within 1.22 times the sum of their covalent radii plus 0.1 Å, and hollows of different stacking aren't told apart.", "search": "The learned potential PET-MAD began 18 scans and 40 guesses with the bonds half made, and refined the lowest, which it also tried at 24 other places. Another learned potential climbed from 32 copies of the lowest tops. DFT tried 4 of the lowest paths, and a lower one may exist. Moves between sites and conformers are taken to be faster than the step. One calculator jumped between all these structures, which is the likely cause of any warning on its trajectory's energy.", "known_errors": ["Against 15 barriers of small molecules on Ru, Rh, Ir and NiAl, derived from measurements (three are those of functionals that match molecular beams, one of them RPBE), the mean absolute error was 0.41 eV (46% of the mean size) in rev-vdW-DF2, 0.50 (55%) in r²SCAN+rVV10, 0.35 (39%) in optB88-vdW and 0.16 (18%) in RPBE. On average rev-vdW-DF2 put the 7 from the gas 0.56 eV (77%) too low, the 5 splittings on the surface 0.29 eV (31%) too low and the 3 recombinations 0.28 eV (22%) too high. In rev-vdW-DF2, 29 differences between them of over 0.2 eV (0.87 on average) were 58% off, and 86% had the right sign. So rev-vdW-DF2 missed our pass mark (0.2 eV and 25%, with differences under 50% off and 85% right in sign). RPBE met it. Trends between faces are barely tested. No measured case had a halogen, a precursor or a large ligand, or was on Mo or a silicide.", "A random 162 steps were searched again on PET-MAD alone, about three times as hard and from another seed. In rev-vdW-DF2 its top was over 0.1 eV lower (about 14% of a typical barrier) in 24, and that much higher in 11. Only 10 of the lower ones were converged saddles that lead to the products, and those were at most 0.5 eV lower.", "As a test of the program alone, VASP made r²SCAN+rVV10 single points on the same structures for 1099 steps of smaller fragments without spin. Its barriers differed from our DFT code's by a mean 0.004 eV (0.6% of their mean size), and by at most 0.03."], "outcome": "The top is a saddle that was converged on DFT's forces, with a negative curvature along its mode. DFT relaxations from its two sides gave the structures before and after it. Those could stop at 0.05 eV/Å, so either may be a shelf and no true minimum.", "top_above_the_reactants_eV": {"rev-vdW-DF2": 0.65, "r²SCAN+rVV10": 0.68, "optB88-vdW": 0.69, "RPBE": 0.69, "range": "0.04 eV, 6% of their mean size (0.04 eV without RPBE)"}, "reaction_energy_eV": {"rev-vdW-DF2": -0.24, "r²SCAN+rVV10": -0.32, "optB88-vdW": -0.21, "RPBE": -0.2, "range": "0.12 eV, 49% of their mean size (0.11 eV without RPBE)", "signs": "agree"}, "rates": {"about": "By transition-state theory, at kT/h over the highest in free energy of the top and the two sides, with no tunnelling, diffusion or count of equivalent paths. Where two fragments meet, a constant is per site, and is to be multiplied by both coverages. The adsorbate's atoms vibrate harmonically on a rigid slab, with imaginary modes and those under 50 cm⁻¹ raised to that, which understates the entropy of what is loosely bound.", "°C": [200, 300, 400], "forward": {"rev-vdW-DF2_zero_point_change_to_the_top_eV": -0.15, "rev-vdW-DF2_prefactor_over_the_top_at_300_°C_per_s": "9.3e+12", "log10_rate_constant_per_s": {"rev-vdW-DF2": [7.5, 8.5, 9.2], "r²SCAN+rVV10": [7.2, 8.3, 9.0], "optB88-vdW": [7.1, 8.2, 8.9], "RPBE": [7.2, 8.2, 9.0], "range": [0.4, 0.3, 0.3], "range_without_RPBE": [0.4, 0.3, 0.3]}}, "backward": {"rev-vdW-DF2_zero_point_change_to_the_top_eV": 0.01, "rev-vdW-DF2_prefactor_over_the_top_at_300_°C_per_s": "3.6e+12", "log10_rate_constant_per_s": {"rev-vdW-DF2": [3.0, 4.7, 5.9], "r²SCAN+rVV10": [1.8, 3.7, 5.0], "optB88-vdW": [2.9, 4.6, 5.8], "RPBE": [3.0, 4.7, 5.9], "range": [1.2, 1.0, 0.9], "range_without_RPBE": [1.2, 1.0, 0.9]}}}, "in_rev-vdW-DF2": {"apart": {"CH3*": "C to 3 Mo", "CH2*": "C to 3 Mo; H to 1 Mo", "H*": "H to 3 Mo"}, "along_the_path": {"before": {"eV_against_the_top_on_the_structures_mesh": -0.64, "parting_C1–H2_Å": 1.13, "bonded": "C to 3 Mo"}, "top": {"eV_against_the_top_on_the_structures_mesh": 0.0, "parting_C1–H2_Å": 1.59, "bonded": "C to 3 Mo; H to 1 Mo (×2)"}, "after": {"eV_against_the_top_on_the_structures_mesh": -0.83, "parting_C1–H2_Å": 2.83, "bonded": "C to 3 Mo; H to 3 Mo; H to 1 Mo"}}, "at_the_top": {"bonds_to_the_slab_Å": {"C1–Mo(s)": [2.21, 2.3, 2.31], "H2–Mo(s)": [1.83], "H4–Mo(s)": [2.07]}, "own_bonds_Å": {"C1–H3": 1.1, "C1–H4": 1.15}, "bader_charge_e": -0.79, "bader_charges_e": {"C1": -0.66, "H2": -0.19, "H3": 0.08, "H4": -0.02}, "work_function_eV": {"clean": 4.84, "with_it": 4.62}, "d_band_centre_of_the_bonded_atoms_when_clean_eV": -0.21, "largest_move_of_a_slab_atom_Å": 0.1, "wavenumbers_cm-1": "1093i 239 289 378 465 493 739 889 1388 1553 2472 2955", "structure_Å": "C1 0.00 0.00 1.58; H2 1.59 -0.11 1.55; H3 -0.18 0.55 2.52; H4 0.00 -1.08 1.96; Mo(s) -0.38 -1.65 0.01; Mo(s) -1.31 0.94 0.07; Mo(s) 1.43 0.91 0.04"}}, "run_times": ["a search for a fragment's poses with the learned potential PET-MAD (68 atoms): 51 s on 16 vCPUs (AMD EPYC).", "a search for a step's saddles with the learned potential PET-MAD (68 atoms): 246 s on 16 vCPUs (AMD EPYC).", "rev-vdW-DF2 search for a saddle and its ends in our DFT code, with the learned potential PET-MAD choosing the steps, 2 runs (68 atoms): 340 to 539 s each on 16 vCPUs (AMD EPYC).", "rev-vdW-DF2 relaxation of a slab in our DFT code (64 atoms): 29 s on 16 vCPUs (AMD EPYC).", "rev-vdW-DF2 single point on a slab in our DFT code, with a search for lower electronic states, 3 runs (64 to 68 atoms): 19 to 242 s each on 16 vCPUs (AMD EPYC).", "r²SCAN+rVV10 single point on a slab in our DFT code, with a search for lower electronic states, 2 runs (64 to 68 atoms): 123 to 139 s each on 16 vCPUs (AMD EPYC).", "optB88-vdW single point on a slab in our DFT code, with a search for lower electronic states, 2 runs (64 to 68 atoms): 37 to 40 s each on 16 vCPUs (AMD EPYC).", "RPBE single point on a slab in our DFT code, with a search for lower electronic states, 2 runs (64 to 68 atoms): 32 to 33 s each on 16 vCPUs (AMD EPYC).", "searches for saddles and their ends with a learned potential, and not DFT (68 atoms): 11 s on one shared H100.", "rev-vdW-DF2 force constants of an adsorbate by finite differences in our DFT code (68 atoms): 248 s on 16 vCPUs (AMD EPYC)."]}